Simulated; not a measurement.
{"material": "amorphous SiO₂/largely crystalline HfO₂ with an oxide layer of 75% La and 25% Mg", "family": "dipole layers between amorphous silica and largely crystalline hafnia", "design": {"dopant": "La", "codopant": "Mg", "share": 25}, "added_cations_1e14_per_cm2": {"La": 5.44, "Mg": 1.81}, "method": "Learned potentials made this structure. NEP89 quenched the two films, and PET-MAD relaxed them, and then, with every mass set to 25 u, melted the middle of the stack at 5000 K, held it at 3200 K for 4.5 ps, cooled it to 1400 K in 9 ps and then to 100 K, and relaxed it. r²SCAN at 500 eV (PAW, Γ point, dipole correction) then relaxed it for up to 12 steps, towards 0.12 eV/Å. Atoms tagged 0 stayed where the potentials put them, and those tagged 2 moved as one body. The undoped stacks' and crystalline oxides' values were calculated beforehand in the DFT code, with the same PAW files. A threshold shift is the vacuum step of a blank, which is the same stack with a layer of HfO₂, less this stack's.", "check_against_measurements": "This method missed its check: for six elements, differences between mean shifts were 0.32 V off, where 0.25 was allowed and predicting no change gives 0.44. That supports a large change's direction, and not its size. The other quantities are unchecked.", "limits": "There is no silicon channel, gate metal or fixed charge, and the layer was put at the interface by hand. The potentials have no explicit long-range electrostatics. PET-MAD's energies favour large dipoles more than r²SCAN's do, so it probably exaggerates differences between layers. The slab's free faces can set its gap. The melt's height is fixed by an assumed volume for each oxide, which the added thickness mostly repeats.", "note": "This is one small glass. Its step scatters from glass to glass by 0.6 to 1.2 V, depending on the layer, so only the mean of many is a prediction. A state's shares are as the DFT code divides it among the atoms, and another division would give other shares.", "zero_of_the_shifts": "The blank only adds HfO₂ to HfO₂, which should shift nothing, yet its vacuum step lies 0.26 ± 0.05 V from that of the stack with no layer, for an unknown cause. So the zero of these shifts is unsure by about that much, and those from the blank were mostly more negative than the measured ones.", "threshold_shift_of_all_cells_V": {"mean": -0.544, "standard_error": 0.069, "cells": 126, "mean_from_the_stack_with_no_layer": -0.279}, "r2SCAN": {"vacuum_step_hafnia_less_silica_eV": -1.577, "slab_gap_eV": 3.289, "highest_filled_state_shares": {"Si": 0.03, "O": 0.93, "Hf": 0.01, "La": 0.03, "Mg": 0.0}, "lowest_empty_state_shares": {"Si": 0.0, "O": 0.39, "Hf": 0.61, "La": 0.0, "Mg": 0.0}, "threshold_shift_V": 0.159, "largest_force_left_eV_per_angstrom": 0.119, "dopants": {"La": {"effective_coordination_number": 5.24, "oxygen_bond_angstrom": 2.418, "share_of_its_oxygens_on_Si": 0.52, "share_of_its_oxygens_on_Hf": 0.61}, "Mg": {"effective_coordination_number": 3.74, "oxygen_bond_angstrom": 2.012, "share_of_its_oxygens_on_Si": 0.5, "share_of_its_oxygens_on_Hf": 0.5}}, "Si_O_Si_bridges": 40, "oxygens_on_one_Si": 16, "O_O_bonds": 0}, "structure_from_the_learned_potentials": {"cell_angstrom": [10.5, 10.5, 29.0], "elements": "Si O O Si Si Si Si O O Si Si O Si O O O O O O Si O O Si O O O O Si O Si O Si O O O O O O Si O O O Si O Si O Si Si O Si O Si Si O O Si O O O O O O O Si O Si O O O O O O O O O Hf Hf Hf O O O Hf O Hf O Hf O Hf Hf Hf O O O Hf O O Hf Hf O O Hf Hf O O O Hf O O Hf O O Hf O O O O O Hf Hf O O Hf O O Hf O O Hf Hf O O O O O O O O O O O Hf O O O La O O O O La O O Mg La O La Mg La O O La O O", "tags": "0001100000110101011101100110010111110111010011111000110111100100101010101212122222122221221121121121212111221112112121221122122221112112112111221111111111111111111", "positions_angstrom": [[0.76, 0.581, 5.872], [4.452, 4.374, 8.038], [8.65, 3.185, 6.762], [2.536, 6.699, 16.798], [9.85, 4.967, 10.455], [4.683, 7.5, 6.572], [5.706, 1.906, 5.965], [0.191, 9.733, 6.579], [2.17, 0.05, 5.22], [8.631, 1.666, 6.172], [6.017, 7.073, 10.553], [4.466, 7.624, 10.358], [9.533, 9.768, 7.722], [2.47, 2.551, 16.1], [4.379, 6.017, 5.959], [0.38, 3.94, 11.202], [1.183, 1.844, 6.798], [0.033, 0.762, 11.455], [5.746, 5.863, 11.573], [1.192, 1.126, 12.53], [5.341, 3.475, 5.7], [5.75, 10.224, 9.433], [6.132, 1.711, 12.954], [3.704, 10.429, 7.475], [3.813, 7.754, 7.928], [4.945, 2.524, 12.12], [0.19, 6.383, 10.371], [9.352, 4.511, 7.365], [2.787, 3.875, 6.062], [0.8, 4.03, 12.792], [4.206, 8.718, 5.582], [8.952, 9.244, 16.28], [10.259, 9.988, 9.135], [9.255, 3.777, 17.629], [1.663, 10.398, 13.455], [6.069, 0.283, 12.112], [7.197, 1.58, 5.422], [6.644, 8.416, 11.265], [3.21, 4.368, 9.104], [7.482, 2.561, 13.052], [8.646, 0.603, 7.415], [3.618, 3.848, 10.592], [1.56, 3.396, 7.009], [2.054, 3.38, 8.554], [3.22, 7.404, 9.368], [10.159, 4.947, 13.512], [0.882, 7.658, 11.058], [3.76, 2.27, 11.029], [1.974, 8.248, 9.959], [7.62, 7.162, 7.721], [9.89, 1.242, 5.179], [4.726, 0.668, 8.505], [6.643, 9.974, 10.802], [2.52, 1.572, 11.696], [8.622, 8.436, 7.718], [9.765, 10.107, 10.668], [6.919, 6.855, 9.191], [3.995, 1.51, 9.647], [2.295, 4.549, 13.055], [9.582, 4.357, 8.961], [0.354, 4.46, 6.73], [8.555, 7.645, 16.086], [4.675, 0.869, 5.245], [4.265, 4.461, 6.414], [10.148, 8.697, 11.372], [3.661, 10.243, 5.85], [2.718, 5.868, 9.33], [8.454, 5.859, 7.136], [1.656, 7.494, 12.479], [5.608, 1.663, 7.582], [6.317, 2.449, 17.149], [6.298, 7.531, 6.834], [10.387, 4.888, 20.267], [6.656, 1.47, 23.818], [2.231, 8.222, 20.051], [5.218, 1.468, 22.293], [2.731, 3.254, 19.806], [10.474, 4.964, 22.288], [6.33, 10.217, 22.006], [9.101, 4.962, 23.757], [3.804, 6.724, 21.813], [10.468, 1.468, 22.29], [7.959, 1.589, 19.344], [5.216, 8.47, 22.298], [3.802, 10.222, 21.81], [7.803, 10.217, 23.39], [9.062, 3.208, 21.805], [3.816, 6.78, 19.71], [7.806, 6.716, 23.391], [7.807, 3.213, 23.389], [2.368, 5.391, 19.792], [3.926, 7.058, 17.631], [3.845, 8.474, 23.77], [0.886, 3.69, 16.706], [7.657, 4.272, 19.637], [9.056, 6.718, 21.806], [4.316, 10.273, 19.363], [1.376, 10.141, 19.767], [1.404, 8.469, 23.818], [9.199, 6.537, 18.803], [2.553, 6.718, 23.395], [6.276, 2.852, 19.066], [6.339, 3.216, 21.997], [4.269, 3.351, 18.662], [2.56, 10.136, 18.175], [9.478, 3.171, 19.519], [1.09, 3.216, 21.998], [6.662, 4.964, 23.818], [8.614, 10.099, 19.667], [7.747, 10.272, 15.803], [2.414, 7.522, 15.383], [2.555, 3.216, 23.392], [6.765, 6.408, 17.908], [2.649, 1.22, 20.097], [1.082, 6.718, 22.004], [4.901, 8.507, 20.146], [1.08, 10.219, 22.004], [0.603, 6.752, 19.571], [2.551, 10.219, 23.394], [9.097, 8.468, 23.761], [7.663, 4.658, 15.54], [5.63, 10.314, 15.8], [3.846, 1.469, 23.767], [3.812, 3.215, 21.809], [7.385, 6.48, 19.789], [6.331, 6.719, 22.007], [1.41, 4.966, 23.818], [10.467, 8.469, 22.29], [5.222, 4.966, 22.294], [10.399, 2.062, 16.037], [5.171, 4.673, 14.06], [10.31, 8.731, 20.153], [9.053, 10.219, 21.804], [5.344, 5.487, 20.161], [1.294, 7.096, 17.766], [6.657, 8.467, 23.821], [5.369, 1.322, 20.115], [5.755, 1.47, 14.519], [1.404, 1.472, 23.819], [10.373, 1.135, 20.098], [8.596, 5.726, 16.935], [7.52, 8.503, 19.901], [3.85, 4.967, 23.763], [9.096, 1.463, 23.763], [1.575, 0.397, 15.935], [5.51, 8.466, 15.184], [8.177, 10.421, 10.608], [3.726, 10.359, 15.173], [8.47, 5.215, 11.192], [4.458, 3.666, 15.892], [5.412, 9.832, 17.732], [1.075, 3.154, 18.65], [5.675, 7.708, 17.001], [3.501, 8.74, 13.661], [2.571, 5.101, 16.554], [8.202, 2.345, 15.658], [4.126, 4.793, 12.447], [7.411, 4.95, 13.141], [9.305, 9.754, 17.818], [10.282, 9.356, 15.374], [0.22, 7.053, 14.43], [0.684, 2.444, 13.328], [10.441, 5.466, 16.117]]}, "structure_after_r2SCAN": {"cell_angstrom": [10.5, 10.5, 29.0], "elements": "Si O O Si Si Si Si O O Si Si O Si O O O O O O Si O O Si O O O O Si O Si O Si O O O O O O Si O O O Si O Si O Si Si O Si O Si Si O O Si O O O O O O O Si O Si O O O O O O O O O Hf Hf Hf O O O Hf O Hf O Hf O Hf Hf Hf O O O Hf O O Hf Hf O O Hf Hf O O O Hf O O Hf O O Hf O O O O O Hf Hf O O Hf O O Hf O O Hf Hf O O O O O O O O O O O Hf O O O La O O O O La O O Mg La O La Mg La O O La O O", "tags": "0001100000110101011101100110010111110111010011111000110111100100101010101212122222122221221121121121212111221112112121221122122221112112112111221111111111111111111", "positions_angstrom": [[0.76, 0.581, 5.872], [4.452, 4.374, 8.038], [8.65, 3.185, 6.762], [2.598, 6.388, 16.679], [9.802, 4.968, 10.443], [4.683, 7.5, 6.572], [5.706, 1.906, 5.965], [0.191, 9.733, 6.579], [2.17, 0.05, 5.22], [8.631, 1.666, 6.172], [5.999, 7.027, 10.524], [4.468, 7.656, 10.352], [9.533, 9.768, 7.722], [2.52, 2.263, 15.956], [4.379, 6.017, 5.959], [0.261, 3.859, 11.165], [1.183, 1.844, 6.798], [-0.002, 0.7, 11.504], [5.65, 5.837, 11.549], [1.189, 1.095, 12.531], [5.341, 3.475, 5.7], [5.755, 10.194, 9.389], [6.125, 1.547, 12.882], [3.704, 10.429, 7.475], [3.813, 7.754, 7.928], [4.913, 2.363, 12.121], [0.222, 6.328, 10.401], [9.352, 4.511, 7.365], [2.787, 3.875, 6.062], [0.629, 3.963, 12.748], [4.206, 8.718, 5.582], [9.064, 8.919, 16.194], [10.269, 9.992, 9.128], [9.268, 3.408, 17.471], [1.758, 10.396, 13.429], [6.043, 0.129, 12.061], [7.197, 1.58, 5.422], [6.696, 8.339, 11.203], [3.219, 4.355, 9.115], [7.478, 2.4, 12.923], [8.646, 0.603, 7.415], [3.623, 3.826, 10.61], [1.56, 3.396, 7.009], [2.054, 3.38, 8.554], [3.226, 7.404, 9.364], [9.913, 4.821, 13.418], [0.908, 7.639, 11.024], [3.736, 2.236, 11.022], [1.95, 8.239, 9.89], [7.62, 7.162, 7.721], [9.89, 1.242, 5.179], [4.726, 0.668, 8.505], [6.652, 9.892, 10.739], [2.426, 1.635, 11.63], [8.622, 8.436, 7.718], [9.764, 10.066, 10.66], [6.884, 6.8, 9.156], [3.976, 1.49, 9.637], [2.041, 4.669, 13.055], [9.582, 4.357, 8.961], [0.354, 4.46, 6.73], [8.638, 7.33, 16.022], [4.675, 0.869, 5.245], [4.265, 4.461, 6.414], [10.152, 8.643, 11.331], [3.661, 10.243, 5.85], [2.754, 5.859, 9.369], [8.454, 5.859, 7.136], [1.742, 7.477, 12.406], [5.608, 1.663, 7.582], [6.306, 1.829, 17.008], [6.298, 7.531, 6.834], [10.394, 4.424, 20.118], [6.674, 1.004, 23.67], [2.289, 7.821, 19.911], [5.236, 1.003, 22.145], [2.735, 2.792, 19.668], [10.492, 4.498, 22.14], [6.349, 9.752, 21.858], [9.119, 4.497, 23.609], [3.823, 6.258, 21.665], [10.486, 1.003, 22.142], [7.966, 1.127, 19.207], [5.234, 8.004, 22.15], [3.821, 9.756, 21.662], [7.822, 9.752, 23.242], [9.081, 2.743, 21.657], [3.841, 6.324, 19.569], [7.824, 6.251, 23.243], [7.825, 2.748, 23.24], [2.381, 4.942, 19.651], [3.976, 6.724, 17.522], [3.863, 8.008, 23.622], [0.936, 3.355, 16.565], [7.638, 3.803, 19.448], [9.075, 6.253, 21.658], [4.29, 9.78, 19.296], [1.353, 9.688, 19.579], [1.422, 8.003, 23.67], [9.218, 6.072, 18.675], [2.572, 6.253, 23.247], [6.281, 2.336, 18.915], [6.358, 2.751, 21.849], [4.28, 2.89, 18.531], [2.594, 9.715, 18.038], [9.484, 2.741, 19.341], [1.108, 2.751, 21.85], [6.68, 4.499, 23.67], [8.643, 9.666, 19.536], [7.86, 9.977, 15.801], [2.517, 7.268, 15.303], [2.574, 2.751, 23.244], [6.773, 6.056, 17.764], [2.631, 0.764, 19.979], [1.101, 6.253, 21.856], [4.965, 8.008, 20.028], [1.099, 9.754, 21.856], [0.616, 6.301, 19.428], [2.57, 9.754, 23.246], [9.115, 8.003, 23.613], [7.567, 4.312, 15.463], [5.738, 10.159, 15.844], [3.865, 1.003, 23.619], [3.83, 2.749, 21.661], [7.382, 6.04, 19.628], [6.35, 6.254, 21.859], [1.428, 4.5, 23.67], [10.486, 8.004, 22.142], [5.241, 4.5, 22.146], [10.45, 1.722, 15.908], [5.027, 4.548, 13.982], [10.333, 8.246, 20.034], [9.071, 9.754, 21.656], [5.351, 5.028, 20.014], [1.328, 6.72, 17.644], [6.675, 8.002, 23.673], [5.357, 0.856, 19.997], [5.834, 1.261, 14.449], [1.422, 1.006, 23.671], [10.376, 0.688, 19.967], [8.627, 5.375, 16.778], [7.567, 8.07, 19.719], [3.868, 4.502, 23.615], [9.115, 0.998, 23.615], [1.625, 0.088, 15.869], [5.62, 8.32, 15.116], [8.176, 10.372, 10.576], [3.838, 10.176, 15.201], [8.407, 5.276, 11.129], [4.516, 3.357, 15.779], [5.461, 9.446, 17.707], [1.091, 2.72, 18.496], [5.717, 7.462, 16.917], [3.673, 8.6, 13.649], [2.616, 4.793, 16.419], [8.277, 2.052, 15.46], [3.914, 4.861, 12.445], [7.303, 4.785, 13.035], [9.524, 9.378, 17.732], [10.354, 9.028, 15.229], [0.343, 6.781, 14.316], [0.63, 2.41, 13.324], [10.465, 5.095, 15.968]]}, "run_times": ["melt and quench of 2 cells with the learned potential PET-MAD, 64 runs (163 atoms): 2,056 to 5,463 s each on 4 vCPUs (AMD EPYC, Intel Xeon).", "r²SCAN relaxation, 126 runs (163 atoms): 130 to 1,142 s each on 16 vCPUs (AMD EPYC, Intel Xeon).", "HSE06 single point, 4 runs (163 atoms): 418 to 1,018 s each on 16 vCPUs (AMD EPYC, Intel Xeon)."]}